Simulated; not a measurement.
{"formula": "Mg3Cu5", "space_group": "P4/mmm", "property": "electric field gradients and quadrupole couplings", "method": {"name": "r²SCAN", "program": "dft", "known_error": "In our tests on 74 crystals, 83 quadrupole couplings of various elements lay typically 10% from the measured ones, and within 25% four times in five, though small ones can be far off."}, "notes": ["The gradients are for atoms at rest. Vzz is the tensor's principal value of largest size. A coupling is the size of eQVzz/h, for the isotope's tabulated quadrupole moment Q (Stone, IAEA, INDC(NDS)-0833, 2021). A site's number counts its element's sites in the structure's order."], "caution": "Some of these results are doubtful; see the notes after them.", "structure": {"cell": {"a": 3.073, "c": 12.015}, "sites": [["Mg", "1a", 0, 0, 0], ["Mg", "2h", 0.5, 0.5, 0.3671], ["Cu", "1b", 0, 0, 0.5], ["Cu", "2g", 0, 0, 0.2339], ["Cu", "2h", 0.5, 0.5, 0.1341]], "relaxed_in": "r²SCAN", "starting_structure": "a calculated one from the Open Quantum Materials Database"}, "values": {"sites": {"Mg1": {"Vzz_1e21_V_per_m2": -0.24, "asymmetry": 0.0, "isotope": "25Mg", "quadrupole_coupling_size_MHz": 1.14, "highest_NQR_line_MHz": 0.341}, "Mg2": {"Vzz_1e21_V_per_m2": -0.09, "asymmetry": 0.0, "isotope": "25Mg", "quadrupole_coupling_size_MHz": 0.451, "highest_NQR_line_MHz": 0.135}, "Cu1": {"Vzz_1e21_V_per_m2": 0.0}, "Cu2": {"Vzz_1e21_V_per_m2": 1.31, "asymmetry": 0.0, "Vzz_axis": "along c", "isotope": "63Cu", "quadrupole_coupling_size_MHz": 6.97, "highest_NQR_line_MHz": 3.49}, "Cu3": {"Vzz_1e21_V_per_m2": 1.1, "asymmetry": 0.0, "Vzz_axis": "along c", "isotope": "63Cu", "quadrupole_coupling_size_MHz": 5.87, "highest_NQR_line_MHz": 2.94}}}, "ground_state": {"method": "r²SCAN", "program": "dft", "energy_above_hull_meV_per_atom": 88, "magnetic_order": "none"}, "notes_on_the_results": {"notes": ["By Löwdin's projections, Cu2's d orbitals hold 9.84 electrons, and dxy + dx²−y² − (dxz + dyz)/2 − dz² is 0.00, with z along the axis of Vzz; Cu3's d orbitals hold 9.84 electrons, and dxy + dx²−y² − (dxz + dyz)/2 − dz² is 0.00, with z along the axis of Vzz. These counts move charge from anions to cations, so they compare only between sites with like neighbours, and to about 0.03 electron. A positive imbalance makes Vzz more positive, but uneven p orbitals, which aren't counted, often outweigh it.", "At Cu1, Vzz is under 0.005 in size, and is counted as zero.", "At Mg1 and Mg2, a coarser mesh of k-points may change the gradient by up to a quarter, or by 0.04 × 10²¹ V/m² where it is small."]}, "run_times": {"this_property": ["r²SCAN single point with electric field gradients (8 atoms, 3,528 k-points): 16 s on 16 vCPUs (AMD EPYC).", "r²SCAN single point with electric field gradients (8 atoms, 1,734 k-points): 31 s on 4 vCPUs (AMD EPYC).", "r²SCAN single point (8 atoms, 768 k-points): 23 s on 4 vCPUs (AMD EPYC).", "Together these used 7.9 vCPU-minutes."]}}